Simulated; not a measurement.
{"formula": "Y3Ge4", "space_group": "Cmcm", "property": "relaxed structure and formation energy", "method": {"name": "r²SCAN", "program": "dft", "known_error": "On alloys and other crystals with few anions or none in our tests, it missed measured formation enthalpies by 0.05 eV per atom and volumes by 1.5% on average."}, "notes": ["A learned potential took the relaxation's first steps, and DFT finished it. No distortion of lower symmetry was looked for, except any that an order of spins or orbitals brings, so the crystal may be unstable against one.", "The hull is built from a list of measured and predicted phases of these elements, in the same method. Most of those were relaxed by a learned potential and then loosely by DFT, which in a few left the potential's cell as it was.", "In our tests the cohesive energies of 22 transition metals missed by 0.4 eV per atom on average, and a compound carries its elements' errors in proportion.", "The states at the Fermi level are averaged over about 0.1 eV.", "A label such as Y1 counts that element's sites, in the structure's order.", "The formation energy is relative to hcp Y (ferromagnetic in r²SCAN, unlike the real metal; the moments lower it by about 40 meV per atom) and diamond Ge.", "Our list of phases has no other structure of this formula, so none was compared."], "values": {"formation_energy_eV_per_atom": -0.868, "energy_above_hull_meV_per_atom": 0, "cohesive_energy_eV_per_atom": 4.85, "band_gap_eV": 0.0, "states_at_fermi_level_per_eV_per_atom": 0.28, "unenhanced_sommerfeld_coefficient_mJ_per_K2_per_mol_of_atoms": 0.66, "density_g_per_cm3": 5.97, "volume_Å3_per_atom": 22.16, "magnetic_order": "none", "dimensions_of_bonding": 3, "is_polar": false, "nearest_neighbours_Å": {"Ge–Ge": 2.59, "Y–Ge": 2.91}, "neighbours": {"Y1": "9 Ge (7 at 2.91 to 3.17 and 2 at 3.60 Å) and 6 Y (2 at 3.75 and 4 at 3.77 Å)", "Y2": "8 Ge at 2.98 to 3.09 Å and 5 Y (1 at 3.75, 2 at 3.77 and 2 at 3.84 Å) [1 more Ge at 3.79 Å]", "Ge1": "4 Ge at 2.87 Å and 6 Y (4 at 3.05 and 2 at 3.60 Å) [2 more Y at 3.79 Å]", "Ge2": "2 Ge at 2.59 Å (102° apart) and 7 Y (1 at 2.91, 4 at 3.05 and 2 at 3.17 Å)", "Ge3": "3 Ge (1 at 2.59 and 2 at 2.87 Å) and 6 Y at 2.97 to 3.09 Å"}, "lowest_mixture_of_other_formulas": [{"formula": "Y3Ge5", "space_group": "Fdd2", "share_of_atoms": 0.571, "formation_energy_eV_per_atom": -0.774, "structure_is_from": "the Materials Project"}, {"formula": "YGe", "space_group": "Cmcm", "share_of_atoms": 0.429, "formation_energy_eV_per_atom": -0.977, "structure_is_from": "the Materials Project"}], "energy_above_that_mixture_meV_per_atom": -7}, "structure": {"cell": {"a": 4.075, "b": 10.672, "c": 14.267}, "sites": [["Y", "4c", 0, 0.0461, 0.25], ["Y", "8f", 0, 0.3309, 0.0965], ["Ge", "4a", 0, 0, 0], ["Ge", "4c", 0, 0.7731, 0.25], ["Ge", "8f", 0, 0.3797, 0.6091]], "relaxed_in": "r²SCAN", "before_relaxation": {"source": "a calculated one from the Materials Project", "space_group": "Cmcm", "cell": {"a": 4.072, "b": 10.667, "c": 14.266}, "sites": [["Y", "4c", 0, 0.0459, 0.25], ["Y", "8f", 0, 0.3307, 0.0964], ["Ge", "4a", 0, 0, 0], ["Ge", "4c", 0, 0.7726, 0.25], ["Ge", "8f", 0, 0.38, 0.609]]}}, "notes_on_the_results": {"notes": ["The relaxed crystal is itself among the listed phases, one from the Materials Project, and the Materials Project or the COD lists a sample in its space group.", "No lower state came from starting with parallel spins.", "Its electrons could fill whole bands, but these overlap the next by at least 1.50 eV."]}, "run_times": {"relaxation_and_ground_state": ["r²SCAN single point, 2 runs (14 atoms): 14 s (120 k-points, light settings) and 42 s (40 k-points, spin-polarised) on 4 vCPUs (Intel Xeon).", "r²SCAN single point, 3 runs (14 atoms): from 9 s to 21 s (both of those: 120 k-points, spin-polarised, light settings) on 16 vCPUs (AMD EPYC), summing to 40 s.", "r²SCAN relaxation (14 atoms, 180 k-points, 5 steps): 34 s on 16 vCPUs (AMD EPYC).", "r²SCAN single point with band energies (14 atoms, 160 k-points, bands at 150 k-points): 15 s on 16 vCPUs (AMD EPYC).", "Together these used 27 vCPU-minutes."]}}